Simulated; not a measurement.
{"formula": "CaLa2Cu2O6", "space_group": "I4/mmm", "property": "lattice thermal conductivity", "of": {"temperature_K": 300}, "method": {"name": "harmonic phonons by finite displacements in r²SCAN", "program": "Our DFT code for the forces and phonopy 4.13 for the interpolation, with our own scripts for the force constants and sums", "known_error": "In our tests of r²SCAN, 11 of 136 crystals with a measured structure had an imaginary mode, and in 7 crystals whose lowest mode was at 20i to 73i cm⁻¹, VASP's lay within 9 cm⁻¹ of it."}, "notes": ["Its magnetic state has less symmetry than its space group, as has any distortion that comes with it, which can split modes, and where it makes two kinds of one named point, the softer is listed.", "Wavevectors q are in the reciprocal axes of the conventional cell.", "The remaining notes are on the crystal's structure and ground state.", "r²SCAN can choose the wrong magnetic order, or give one to a crystal that really has none."], "caution": "Some of these results are doubtful; see the notes after them.", "values": {"conductivity_W_per_m_K": null}, "structure": {"cell": {"a": 3.81, "c": 19.348}, "sites": [["Ca", "2a", 0, 0, 0], ["La", "4e", 0, 0, 0.1748], ["Cu", "4e", 0, 0, 0.4195], ["O", "4e", 0, 0, 0.2952], ["O", "8g", 0, 0.5, 0.0819]], "relaxed_in": "r²SCAN", "starting_structure": "a calculated one from the Open Quantum Materials Database"}, "ground_state": {"method": "r²SCAN", "program": "our DFT code", "energy_above_hull_meV_per_atom": 9, "magnetic_order": "antiferromagnetic"}, "notes_on_the_results": {"notes": ["No conductivity was calculated, since the Boltzmann equation needs every phonon to be real.", "There are imaginary modes at 2 of the 5 wavevectors that were calculated. The lowest calculated mode is 70i cm⁻¹ at q = (1/2, 1/2, 0). It has 74% of its kinetic energy on O and 26% on La, and moves the atoms mostly perpendicular to c. O moves furthest. So the crystal would distort at 0 K, unless zero-point motion prevents it. Heat can make such a structure stable, which harmonic phonons can't show.", "The remaining notes are on the crystal's structure and ground state.", "Without a U, the gap in r²SCAN of a compound with moments on an open d shell can be several times too narrow."]}, "run_times": {"this_property": ["Our DFT code, r²SCAN single point, 49 runs (spin-polarised): from 32 s (22 atoms, 256 k-points) to 5.4 min (44 atoms, 128 k-points) on 16 vCPUs (AMD EPYC), summing to 2.1 h.", "Our DFT code, PBEsol+U single point, 4 runs (22 atoms, spin-polarised): from 9 s (24 k-points, light settings) to 15 s (36 k-points) on 4 vCPUs (AMD EPYC), summing to 44 s.", "Our DFT code, PBEsol+U single point (22 atoms, 144 k-points, spin-polarised): 11 s on 16 vCPUs (AMD EPYC).", "Our DFT code, PBEsol+U search for the lowest filling of the orbitals, 2 runs (22 atoms, 15 k-points, spin-polarised, light settings): 7 s each on 4 vCPUs (AMD EPYC).", "Our DFT code, PBEsol+U relaxation (22 atoms, 36 k-points, spin-polarised, 6 steps): 15 s on 16 vCPUs (AMD EPYC).", "Our DFT code, PBEsol+U single point with band energies, 2 runs (22 atoms, 144 k-points, spin-polarised): 16 s (bands at 36 k-points) and 19 s (bands at 62 k-points) on 16 vCPUs (AMD EPYC).", "Our DFT code, PBEsol+U DFPT permittivity and Born charges with their ground state (22 atoms, 120 k-points, 640-point k-mesh for the field's response in a reduced basis, spin-polarised): 12 min on 32 vCPUs (AMD EPYC).", "phonopy, phonon spectrum and thermal properties from given force constants (11 atoms): 3 s on 4 vCPUs (AMD EPYC).", "phonopy, phonon density of states from given force constants (11 atoms): 2 s on 4 vCPUs (AMD EPYC).", "Together these used 41 vCPU-hours."]}}